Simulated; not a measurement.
{"formula": "ZrWMoO8", "space_group": "P3m1", "property": "band gap", "method": {"name": "HSE06, without phonons or spin–orbit coupling, but for the values that name the coupling", "program": "dft"}, "notes": ["HSE06's band edges were sought on its k-mesh, at points where the ground state's bands lie at or near their edges, and where its own levels pointed to a narrower gap. So a place that symmetry doesn't fix is usually taken from those bands, and is only rough.", "The change that spin–orbit coupling makes to the gap is from HSE06 made self-consistent with it.", "Coordinates of k are in the reciprocal axes of the conventional cell."], "caution": "The crystal's structure or ground state is in some doubt; see the notes after the results.", "values": {"band_gap_eV": 4.76, "gap_type": "indirect, but nearly direct", "valence_top_at": "near k = (0, 0.25, 0.12)", "conduction_bottom_at": "Γ", "least_direct_gap_eV": 4.78, "least_direct_gap_at": "Γ", "band_gap_with_spin_orbit_eV": 4.71, "gap_type_with_spin_orbit": "direct, or nearly so", "least_direct_gap_with_spin_orbit_eV": 4.71}, "structure": {"cell": {"a": 5.938, "c": 5.476}, "sites": [["Zr", "1a", 0, 0, 0], ["W", "1b", "1/3", "2/3", 0.3131], ["Mo", "1c", "2/3", "1/3", 0.689], ["O", "1b", "1/3", "2/3", 0.6272], ["O", "1c", "2/3", "1/3", 0.3783], ["O", "3d", 0.1671, 0.8329, 0.2132], ["O", "3d", 0.832, 0.168, 0.7893]], "relaxed_in": "r²SCAN+rVV10", "starting_structure": "a calculated one from the Materials Project"}, "ground_state": {"method": "r²SCAN+rVV10", "program": "dft", "energy_above_hull_meV_per_atom": 58, "band_gap_eV": 3.74, "band_gap_with_spin_orbit_eV": 3.69, "magnetic_order": "none"}, "notes_on_the_results": {"notes": ["The remaining notes are on the crystal's structure and ground state.", "The crystal's relaxation moved far from the starting structure.", "Another structure of this formula, one from the Materials Project in space group R3, lies 19 meV per atom below the crystal."], "on_the_method": {"known_error": "In our tests on 35 oxides of early transition metals to which it gave over 4 eV, HSE06's gap was always wider than the measured one, mostly an edge of absorption, by 1.0 eV on average."}}, "run_times": {"this_property": ["HSE06 single point with band energies, 2 runs (11 atoms, bands at 1 k-point): 17 s (3×3×3 k-mesh) and 24 s (48 k-points) on 16 vCPUs (AMD EPYC).", "HSE06+SOC single point with band energies (11 atoms, 3×3×3 k-mesh, bands at 1 k-point): 94 s on 16 vCPUs (AMD EPYC).", "Together these used 36 vCPU-minutes."]}}